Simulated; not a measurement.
{"material": "amorphous Ge₀.₇Zr₀.₃O₂ on monolayer WS₂", "family": "amorphous insulators on monolayer channels", "design": {"channel": "WS2", "host": "Ge", "guest": "Zr", "share": 0.3, "nitrogen": 0}, "what": "one periodic stack of amorphous Ge₀.₇Zr₀.₃O₂ and monolayer WS₂, with two interfaces", "formula": "W12Zr12Ge28H8O84S24", "method": "A stack is periodic, with one perfect trigonal prismatic sheet of 12 formula units between the two faces of a film of the insulator. The film was melted and quenched alone by the learned potential PET-MAD, with every mass set to 25 u, and four hydrogens on each face, which extra anions balance (two H₂O in an oxide). Restraints kept it within 21 Å, the anions apart, and each hydrogen on an anion near its face. That potential, with D3's dispersion, laid the sheet on the film and set the stack's height. Then r²SCAN+rVV10 relaxed its atoms for up to about eight steps at Γ, and r²SCAN at one other k-point lined up the sheet and the film's middle by the potentials at their atoms. The insulator's edges are medians over 6 cells of the glass alone, which PET-MAD quenched and r²SCAN relaxed. They are from PBE0 with 1/ε∞ of exact exchange, in one snapshot of PET-MAD's zero-point and 300 K vibrations. The sheet is cut from the 2H crystal, as r²SCAN+rVV10 relaxes that. Its edges are the free sheet's in HSE06, each moved as spin–orbit coupling moves r²SCAN's. The code is our DFT code, but for the crystal, the spin–orbit shifts and the glass's ε∞, which are VASP's.", "check_against_measurements": {"summary": "This method failed its check, against 20 barriers for holes by photoemission on MoS₂ and WS₂ of one or more layers. A change of insulator was 1.31 eV off (root mean square), where 0.5 was allowed and predicting no change gives 1.28. The values were 1.0 eV off, and the worst, one each of TiO₂ and ZnO, 2.5 eV. Three changes of channel on silica were 0.95 eV off, against 0.57. Six conduction edges by internal photoemission were from 0.4 eV too low to 1.4 eV too high. These figures are from before hydrogen was tethered to the anions in the melt. The channel's gap, which the barrier for electrons subtracts, is unchecked, as are the density, the permittivity and the bonds.", "properties": {}}, "caveats": ["The barriers rest on the dipoles of the film's faces, which the potential and the assumed amount of hydrogen set, and the standard errors leave that out. The potential feels no long-range field, and nothing keeps a film unpolarised. So a stack's barriers are for the film's middle, between faces whose own can differ by 2 eV. An insulator that is grown on a sheet may meet it quite differently, and its screening of the sheet's gap isn't included.", "A stack has a gap if r²SCAN gives it over 0.3 eV at its one k-point. The others are averaged in, and the mean is unsound if they are the majority.", "By our own rule, a cell is partly crystallised if its cations' strongest Bragg peak is over half a perfect crystal's. Glassy ones have 0.15 to 0.4 of it, and some lie between.", "The hybrid's gaps of these glasses can miss those of real films by about 2 eV either way. Silica's is 9.9 eV against a measured 8.9 (Afanas'ev and Stesmans, 2000).", "The quick quench leaves defects in some films, such as molecules of water, or silicon with under four anions."], "this_stack": {"electron_barrier_ev": 0.306, "hole_barrier_ev": 3.945, "r2scan_gap_at_one_k_point_ev": 2.114}, "mean_of_all_stacks": {"electron_barrier_ev": 0.662, "hole_barrier_ev": 3.59, "percent_with_a_gap": 100.0}, "partly_crystallised": false, "strongest_bragg_peak_of_the_cations": 0.349, "closest_pair_across_without_hydrogen": {"atoms": "S–O", "angstrom": 2.89}, "hydrogens_on_no_anion": 0, "quench_ps": 14.7, "structure_from_learned_potential": {"lattice_angstrom": [[10.97, 0.0, 0.0], [-5.485, 9.5, 0.0], [0.0, 0.0, 27.485]], "sites_fractional": [["W", 0.1902, 0.6744, 0.0574], ["S", 0.8563, 0.3407, 0.0005], ["S", 0.8561, 0.3405, 0.1142], ["W", 0.3564, 0.007, 0.0573], ["S", 0.0238, 0.6741, 0.0003], ["S", 0.0233, 0.6749, 0.1142], ["W", 0.191, 0.1747, 0.0568], ["S", 0.8566, 0.8403, 0.0004], ["S", 0.8576, 0.8422, 0.114], ["W", 0.3569, 0.5082, 0.0575], ["S", 0.024, 0.1751, 0.0003], ["S", 0.0244, 0.1747, 0.1131], ["W", 0.5235, 0.8407, 0.0577], ["S", 0.1911, 0.5082, 0.0005], ["S", 0.1905, 0.5083, 0.1143], ["W", 0.5234, 0.3418, 0.0568], ["S", 0.1904, 0.0076, 0.0004], ["S", 0.1905, 0.0086, 0.1139], ["W", 0.6908, 0.6746, 0.0578], ["S", 0.3571, 0.3427, 0.0003], ["S", 0.3571, 0.341, 0.1138], ["W", 0.8572, 0.0073, 0.0569], ["S", 0.5247, 0.6746, 0.0014], ["S", 0.5239, 0.6746, 0.1146], ["W", 0.6907, 0.174, 0.0574], ["S", 0.3575, 0.8406, 0.0006], ["S", 0.3575, 0.8421, 0.1144], ["W", 0.8568, 0.5077, 0.0573], ["S", 0.5243, 0.1739, 0.0009], ["S", 0.5229, 0.1754, 0.1132], ["W", 0.0235, 0.8407, 0.0571], ["S", 0.6901, 0.5083, 0.0005], ["S", 0.6895, 0.5071, 0.1142], ["W", 0.0237, 0.3421, 0.0572], ["S", 0.6896, 0.0069, 0.0005], ["S", 0.6914, 0.0071, 0.1136], ["Ge", 0.4121, 0.925, 0.7983], ["O", 0.4732, 0.3851, 0.3135], ["O", 0.2746, 0.8039, 0.7583], ["Zr", 0.7186, 0.4377, 0.5016], ["Zr", 0.0722, 0.5622, 0.7833], ["O", 0.5935, 0.0919, 0.2017], ["Ge", 0.3675, 0.6617, 0.8477], ["Ge", 0.2035, 0.5733, 0.6578], ["O", 0.7254, 0.8094, 0.2177], ["O", 0.1407, 0.0303, 0.4204], ["Zr", 0.7198, 0.8704, 0.6375], ["O", 0.2608, 0.3548, 0.7284], ["Ge", 0.5629, 0.1248, 0.7154], ["O", 0.4938, 0.7954, 0.4365], ["O", 0.322, 0.9263, 0.2561], ["O", 0.3819, 0.3033, 0.8179], ["Ge", 0.1971, 0.9343, 0.5658], ["O", 0.9807, 0.6815, 0.805], ["O", 0.8371, 0.6424, 0.715], ["O", 0.448, 0.8272, 0.5264], ["O", 0.9511, 0.0731, 0.3296], ["O", 0.5708, 0.5979, 0.3901], ["O", 0.6128, 0.2687, 0.8445], ["O", 0.5843, 0.1232, 0.5441], ["O", 0.7136, 0.0446, 0.2842], ["O", 0.6953, 0.7269, 0.8883], ["O", 0.1154, 0.56, 0.7116], ["O", 0.5783, 0.6699, 0.61], ["O", 0.6046, 0.9431, 0.6095], ["O", 0.1094, 0.769, 0.5394], ["O", 0.9481, 0.1079, 0.2244], ["O", 0.505, 0.469, 0.6946], ["O", 0.9855, 0.1863, 0.4453], ["O", 0.1721, 0.5819, 0.5065], ["O", 0.3702, 0.1812, 0.9077], ["Ge", 0.0784, 0.1081, 0.6144], ["Zr", 0.2655, 0.7385, 0.4563], ["O", 0.3442, 0.0263, 0.8217], ["O", 0.484, 0.2348, 0.3977], ["Zr", 0.6549, 0.5201, 0.6373], ["O", 0.4241, 0.8507, 0.3276], ["O", 0.404, 0.5072, 0.5259], ["O", 0.6715, 0.8424, 0.3508], ["O", 0.0798, 0.9489, 0.6044], ["Zr", 0.8642, 0.3157, 0.64], ["O", 0.5661, 0.0224, 0.7638], ["O", 0.6986, 0.1679, 0.6755], ["Zr", 0.4464, 0.4522, 0.77], ["Ge", 0.7545, 0.1642, 0.5257], ["O", 0.1956, 0.6223, 0.8426], ["O", 0.1988, 0.1846, 0.6617], ["Zr", 0.371, 0.1307, 0.4549], ["O", 0.8645, 0.2387, 0.5743], ["O", 0.668, 0.7576, 0.5098], ["O", 0.8201, 0.822, 0.7917], ["O", 0.197, 0.3078, 0.3724], ["O", 0.4629, 0.848, 0.8428], ["Ge", 0.3323, 0.3642, 0.6628], ["Ge", 0.1362, 0.1934, 0.4228], ["O", 0.0929, 0.3899, 0.7887], ["Ge", 0.2561, 0.8282, 0.3086], ["O", 0.0251, 0.3438, 0.2943], ["Zr", 0.4733, 0.7048, 0.3675], ["Ge", 0.0685, 0.8548, 0.3922], ["Ge", 0.8376, 0.674, 0.7787], ["O", 0.6666, 0.5317, 0.5578], ["O", 0.8885, 0.7788, 0.3788], ["O", 0.2661, 0.6277, 0.3972], ["Ge", 0.0658, 0.5916, 0.5505], ["O", 0.2827, 0.4805, 0.638], ["O", 0.269, 0.077, 0.5269], ["Ge", 0.4878, 0.9565, 0.5722], ["O", 0.3287, 0.533, 0.3193], ["O", 0.7208, 0.8831, 0.7086], ["O", 0.3917, 0.0295, 0.6913], ["O", 0.1847, 0.9145, 0.3429], ["Ge", 0.5715, 0.3252, 0.3454], ["O", 0.9607, 0.1182, 0.7643], ["Zr", 0.3367, 0.3042, 0.5394], ["Ge", 0.4273, 0.1934, 0.8481], ["O", 0.338, 0.9399, 0.5984], ["Ge", 0.9597, 0.7842, 0.6765], ["Ge", 0.3094, 0.3634, 0.3194], ["O", 0.5838, 0.2124, 0.3055], ["O", 0.003, 0.298, 0.6828], ["O", 0.3422, 0.7503, 0.6614], ["O", 0.7474, 0.1138, 0.3869], ["O", 0.0032, 0.9356, 0.7097], ["O", 0.1155, 0.7831, 0.668], ["O", 0.7623, 0.5714, 0.4516], ["O", 0.363, 0.952, 0.4563], ["Ge", 0.7371, 0.6148, 0.3923], ["Ge", 0.7714, 0.0183, 0.3391], ["O", 0.7424, 0.0199, 0.4948], ["Ge", 0.593, 0.8547, 0.4885], ["O", 0.7655, 0.4294, 0.6401], ["O", 0.7332, 0.4786, 0.3564], ["O", 0.9685, 0.4082, 0.3951], ["Ge", 0.6917, 0.3612, 0.791], ["Ge", 0.8727, 0.9475, 0.7439], ["O", 0.5086, 0.296, 0.5006], ["O", 0.1244, 0.6525, 0.3088], ["O", 0.4393, 0.3624, 0.6105], ["Ge", 0.8751, 0.2479, 0.4223], ["O", 0.4296, 0.602, 0.7986], ["O", 0.888, 0.4897, 0.5407], ["Zr", 0.5338, 0.0411, 0.2698], ["O", 0.9011, 0.0395, 0.6247], ["O", 0.8589, 0.4054, 0.7784], ["O", 0.6702, 0.5179, 0.7921], ["O", 0.4077, 0.61, 0.9022], ["O", 0.0716, 0.5329, 0.6116], ["Ge", 0.0726, 0.2871, 0.7394], ["O", 0.1457, 0.2259, 0.5665], ["O", 0.8241, 0.7387, 0.6337], ["O", 0.572, 0.2759, 0.7423], ["O", 0.2057, 0.2438, 0.2745], ["Ge", 0.2821, 0.847, 0.6947], ["Zr", 0.1187, 0.4956, 0.3442], ["O", 0.2715, 0.263, 0.4651], ["Ge", 0.5671, 0.6185, 0.549], ["Ge", 0.0251, 0.1904, 0.2798], ["O", 0.0991, 0.7456, 0.4291], ["O", 0.7868, 0.2772, 0.4738], ["H", 0.7931, 0.9087, 0.2213], ["H", 0.6924, 0.1294, 0.1958], ["H", 0.0173, 0.1431, 0.1986], ["H", 0.7042, 0.7756, 0.2506], ["H", 0.7681, 0.7692, 0.9127], ["H", 0.5093, 0.6454, 0.902], ["H", 0.7343, 0.7831, 0.8592], ["H", 0.402, 0.1295, 0.9273]]}, "structure_after_r2scan": {"lattice_angstrom": [[10.97, 0.0, 0.0], [-5.485, 9.5, 0.0], [0.0, 0.0, 27.485]], "sites_fractional": [["W", 0.2241, 0.6847, 0.0584], ["S", 0.8913, 0.3518, 0.001], ["S", 0.8902, 0.3507, 0.1154], ["W", 0.3901, 0.0177, 0.0582], ["S", 0.0574, 0.6845, 0.0013], ["S", 0.0572, 0.6841, 0.1156], ["W", 0.2245, 0.1846, 0.0581], ["S", 0.8909, 0.8505, 0.0009], ["S", 0.89, 0.8512, 0.1154], ["W", 0.3902, 0.5179, 0.058], ["S", 0.0582, 0.1854, 0.0009], ["S", 0.0575, 0.1842, 0.115], ["W", 0.5571, 0.8511, 0.058], ["S", 0.2234, 0.5181, 0.0011], ["S", 0.2242, 0.518, 0.1154], ["W", 0.5569, 0.3522, 0.0575], ["S", 0.2222, 0.0163, 0.0015], ["S", 0.2241, 0.018, 0.1156], ["W", 0.7237, 0.6848, 0.0582], ["S", 0.3898, 0.3517, 0.0007], ["S", 0.391, 0.3516, 0.1151], ["W", 0.8912, 0.0176, 0.0576], ["S", 0.557, 0.6845, 0.001], ["S", 0.5567, 0.6843, 0.1151], ["W", 0.7246, 0.1848, 0.0579], ["S", 0.3902, 0.851, 0.001], ["S", 0.3914, 0.8519, 0.1154], ["W", 0.8906, 0.5178, 0.0583], ["S", 0.5576, 0.1845, 0.0012], ["S", 0.5573, 0.1864, 0.1143], ["W", 0.0569, 0.8507, 0.0586], ["S", 0.7248, 0.5188, 0.0008], ["S", 0.7232, 0.5178, 0.1151], ["W", 0.0573, 0.3516, 0.0582], ["S", 0.7241, 0.0177, 0.0007], ["S", 0.7254, 0.0175, 0.1142], ["Ge", 0.3881, 0.8972, 0.7921], ["O", 0.4665, 0.3932, 0.307], ["O", 0.2416, 0.7887, 0.7508], ["Zr", 0.7135, 0.4533, 0.4981], ["Zr", 0.0465, 0.5501, 0.7756], ["O", 0.6277, 0.0945, 0.2034], ["Ge", 0.3511, 0.6331, 0.838], ["Ge", 0.1887, 0.5667, 0.6533], ["O", 0.6659, 0.8141, 0.2311], ["O", 0.1289, 0.0363, 0.4151], ["Zr", 0.7026, 0.8665, 0.6424], ["O", 0.2418, 0.3075, 0.7256], ["Ge", 0.5437, 0.1188, 0.7138], ["O", 0.4769, 0.7931, 0.4432], ["O", 0.3339, 0.9338, 0.2542], ["O", 0.37, 0.2763, 0.8193], ["Ge", 0.1946, 0.9372, 0.559], ["O", 0.9496, 0.6329, 0.8222], ["O", 0.8844, 0.6393, 0.7308], ["O", 0.4466, 0.8427, 0.5323], ["O", 0.9513, 0.0974, 0.3444], ["O", 0.5679, 0.6064, 0.3808], ["O", 0.6058, 0.2458, 0.8431], ["O", 0.5818, 0.1375, 0.5528], ["O", 0.719, 0.0546, 0.2956], ["O", 0.6835, 0.6739, 0.8826], ["O", 0.0541, 0.5205, 0.6965], ["O", 0.5655, 0.6708, 0.6103], ["O", 0.5812, 0.9429, 0.6218], ["O", 0.1465, 0.7782, 0.5294], ["O", 0.9326, 0.1011, 0.2349], ["O", 0.4846, 0.4389, 0.6902], ["O", 0.9809, 0.199, 0.4462], ["O", 0.1523, 0.5661, 0.4974], ["O", 0.3755, 0.1528, 0.9091], ["Ge", 0.0541, 0.0898, 0.603], ["Zr", 0.2551, 0.7496, 0.4565], ["O", 0.3307, 0.0014, 0.8201], ["O", 0.4687, 0.2398, 0.3899], ["Zr", 0.6314, 0.5074, 0.6326], ["O", 0.4293, 0.8616, 0.3284], ["O", 0.3917, 0.5126, 0.5246], ["O", 0.6757, 0.8753, 0.376], ["O", 0.0503, 0.9309, 0.5868], ["Zr", 0.8683, 0.3347, 0.6499], ["O", 0.5391, 0.9987, 0.7562], ["O", 0.6886, 0.1828, 0.6773], ["Zr", 0.4309, 0.4116, 0.7665], ["Ge", 0.7518, 0.1815, 0.5333], ["O", 0.1864, 0.6141, 0.8302], ["O", 0.1767, 0.1584, 0.6504], ["Zr", 0.367, 0.1409, 0.449], ["O", 0.8613, 0.26, 0.5817], ["O", 0.6603, 0.7706, 0.5127], ["O", 0.8156, 0.8101, 0.7959], ["O", 0.2008, 0.3331, 0.3738], ["O", 0.4542, 0.8183, 0.8298], ["Ge", 0.3085, 0.3371, 0.6591], ["Ge", 0.1221, 0.1977, 0.4176], ["O", 0.0947, 0.3962, 0.7779], ["Ge", 0.2631, 0.84, 0.307], ["O", 0.0111, 0.3502, 0.3], ["Zr", 0.4721, 0.7231, 0.3704], ["Ge", 0.0641, 0.8636, 0.3861], ["Ge", 0.8314, 0.6597, 0.791], ["O", 0.651, 0.5355, 0.5555], ["O", 0.8856, 0.7807, 0.3695], ["O", 0.2664, 0.6466, 0.3964], ["Ge", 0.062, 0.5911, 0.5436], ["O", 0.2669, 0.4673, 0.6425], ["O", 0.2745, 0.087, 0.5237], ["Ge", 0.4826, 0.968, 0.5789], ["O", 0.3249, 0.5484, 0.3193], ["O", 0.7202, 0.8915, 0.7134], ["O", 0.3731, 0.0306, 0.6888], ["O", 0.1913, 0.9285, 0.34], ["Ge", 0.5636, 0.3309, 0.3385], ["O", 0.9594, 0.1074, 0.7726], ["Zr", 0.3204, 0.3054, 0.5336], ["Ge", 0.4194, 0.1668, 0.8484], ["O", 0.3246, 0.9479, 0.5999], ["Ge", 0.9439, 0.7668, 0.6846], ["Ge", 0.3078, 0.3805, 0.3189], ["O", 0.5805, 0.2197, 0.2993], ["O", 0.9775, 0.2517, 0.6832], ["O", 0.3232, 0.7417, 0.661], ["O", 0.7424, 0.1539, 0.3931], ["O", 0.993, 0.9278, 0.7123], ["O", 0.0994, 0.7878, 0.66], ["O", 0.7536, 0.5834, 0.4468], ["O", 0.3628, 0.9639, 0.454], ["Ge", 0.7323, 0.621, 0.386], ["Ge", 0.7682, 0.0411, 0.3535], ["O", 0.7357, 0.0366, 0.5009], ["Ge", 0.5869, 0.8706, 0.4921], ["O", 0.7621, 0.4439, 0.6436], ["O", 0.7261, 0.4801, 0.3528], ["O", 0.9754, 0.4366, 0.4011], ["Ge", 0.6815, 0.3455, 0.791], ["Ge", 0.8677, 0.9391, 0.7493], ["O", 0.5054, 0.3063, 0.4945], ["O", 0.1272, 0.666, 0.308], ["O", 0.4167, 0.3518, 0.605], ["Ge", 0.8802, 0.277, 0.4284], ["O", 0.411, 0.564, 0.7911], ["O", 0.8845, 0.5257, 0.5397], ["Zr", 0.5458, 0.0457, 0.2681], ["O", 0.8762, 0.0153, 0.6151], ["O", 0.8408, 0.3758, 0.7721], ["O", 0.6595, 0.5008, 0.7909], ["O", 0.3868, 0.5863, 0.8941], ["O", 0.0754, 0.5354, 0.603], ["Ge", 0.0602, 0.2629, 0.7383], ["O", 0.126, 0.2209, 0.559], ["O", 0.7928, 0.7187, 0.6497], ["O", 0.5469, 0.2615, 0.7457], ["O", 0.1907, 0.2486, 0.2796], ["Ge", 0.2635, 0.8485, 0.6878], ["Zr", 0.117, 0.5105, 0.3459], ["O", 0.2596, 0.2627, 0.4608], ["Ge", 0.5531, 0.6256, 0.5484], ["Ge", 0.0113, 0.1956, 0.2883], ["O", 0.093, 0.7584, 0.4255], ["O", 0.7912, 0.2985, 0.4815], ["H", 0.7515, 0.9035, 0.2356], ["H", 0.724, 0.1184, 0.1976], ["H", 0.0051, 0.12, 0.2111], ["H", 0.6845, 0.7477, 0.2476], ["H", 0.7376, 0.6913, 0.9121], ["H", 0.4853, 0.6091, 0.8947], ["H", 0.7214, 0.7656, 0.8675], ["H", 0.4516, 0.161, 0.9295]]}, "definitions": "The barrier for holes is the channel's valence edge less the insulator's, and that for electrons is the insulator's conduction edge less the channel's. By our own rule, the glass's valence edge passes over one filled level for every 20 anions, which in oxides usually puts it 0.2 to 0.7 eV under the highest, and with nitrogen can put it further. Its conduction edge passes over up to as many empty levels that are spread over fewer than ten atoms.", "run_times": ["r²SCAN and HSE06 on the channel in our DFT code, 2 runs (3 to 12 atoms): 22 to 28 s each on 16 vCPUs (AMD EPYC, Intel Xeon).", "melt, quench and vibrations of the glass with PET-MAD, 6 runs (111 atoms): 2,036 to 2,471 s each on 4 vCPUs (AMD EPYC).", "r²SCAN relaxation of the glass in our DFT code, 6 runs (111 atoms): 193 to 718 s each on 16 vCPUs (AMD EPYC, Intel Xeon).", "levels of the glass in our DFT code, once with HSE06 and twice with dielectric-dependent PBE0, 6 runs (111 atoms): 294 to 1,999 s each on 16 vCPUs (AMD EPYC, Intel Xeon).", "melt and quench of the film with PET-MAD, 16 runs (132 atoms): 1,070 to 3,386 s each on 4 vCPUs (AMD EPYC, Intel Xeon).", "relaxation of the sheet on the film with PET-MAD and D3, 16 runs (168 atoms): 428 to 633 s each on 4 vCPUs (AMD EPYC).", "r²SCAN+rVV10 relaxation of the stack in our DFT code, 16 runs (168 atoms): 68 to 297 s each on 16 vCPUs (AMD EPYC, Intel Xeon)."]}